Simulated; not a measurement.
{"formula": "AgGaMo2O8", "space_group": "P-3m1", "property": "orbital make-up of the electronic states", "method": {"name": "r²SCAN, with Löwdin's projections of the states", "program": "our DFT code", "known_error": "In our tests on 61 crystals, our DFT code and VASP agreed within 0.05 eV on a centre and 1 point on a share nine times in ten, but another choice of orbitals often changes a share by 10 to 60% of itself, and typically moves a centre by 0.1 eV, or by 0.3 for an early metal's d and 0.7 for a metal's p."}, "notes": ["Our DFT code projects the states on free atoms' orbitals, made orthogonal by Löwdin's method, and our own script averages over energy, so counts and shares are approximate.", "A shell's centre is the mean energy of the middle 80% of its filled states, over all its element's atoms, and its marks are the means around their 10% and 90% points. Its count includes its share of the bonds, so a formally empty shell has one too.", "What a shell has below the lowest energy that is counted, as in the 2s bands of N, O and F, is left out, so its count can be short.", "Energies are from the valence-band top, and states are counted down to −12 eV, or −17 for Ga 4s. A shell may have gaps between its marks, so its centre is a mean and needn't be a level. Weight in a distant band can pull a mark far out, and the centre too.", "The shares of the highest filled and the lowest empty state are means over any states that are degenerate with them. Those within 0.3 eV can differ, since a flatter band nearby can outweigh that state.", "The rest of the states lies in shells that aren't named, such as most elements' outer s, or in no orbital, as between the atoms. Most metals' empty p shells aren't projected on, so their neighbours' counts and shares take in part of that weight.", "The remaining notes are on the crystal's structure and ground state.", "r²SCAN puts Cu's and Ag's filled d levels too high, so such a compound's gap is typically 0.8 to 1.5 eV too narrow, and can close."], "values": {"filled_shells": {"Ag 4d": {"electrons_per_atom": 9.9, "centre_eV": -0.88, "lower_mark_eV": -2.6, "upper_mark_eV": 0.0}, "Ga 4s": {"electrons_per_atom": 0.4, "centre_eV": -7.24, "lower_mark_eV": -7.3, "upper_mark_eV": -5.6}, "Ga 4p": {"electrons_per_atom": 0.7, "centre_eV": -5.21, "lower_mark_eV": -5.9, "upper_mark_eV": -2.7}, "Mo 4d": {"electrons_per_atom": 3.4, "centre_eV": -4.42, "lower_mark_eV": -5.8, "upper_mark_eV": -3.0}, "O 2p": {"electrons_per_atom": 4.8, "centre_eV": -2.83, "lower_mark_eV": -5.4, "upper_mark_eV": -1.0}}, "shares_within_0.3_eV_of_the_valence_band_top_percent": {"Ag 4d": 63, "O 2p": 34, "Mo 4d": 2, "the rest": 2}, "shares_within_0.3_eV_of_the_conduction_band_bottom_percent": {"Mo 4d": 53, "O 2p": 29, "Ga 4s": 2, "Ga 4p": 1, "the rest": 15}, "shares_of_the_highest_filled_state_percent": {"Ag 4d": 58, "O 2p": 39, "Mo 4d": 2, "the rest": 1}, "shares_of_the_lowest_empty_state_percent": {"Mo 4d": 52, "O 2p": 25, "Ga 4p": 3, "Ga 4s": 1, "the rest": 19}}, "structure": {"cell": {"a": 5.637, "c": 6.365}, "sites": [["Ag", "1a", 0, 0, 0], ["Ga", "1b", 0, 0, 0.5], ["Mo", "2d", "1/3", "2/3", 0.2273], ["O", "2d", "1/3", "2/3", 0.9581], ["O", "6i", 0.1598, 0.8402, 0.3153]], "relaxed_in": "r²SCAN", "starting_structure": "a calculated one from the Alexandria database"}, "ground_state": {"method": "r²SCAN", "program": "our DFT code", "energy_above_hull_meV_per_atom": 26, "magnetic_order": "none"}, "run_times": {"this_property": ["Our DFT code, r²SCAN single point with density of states (12 atoms, 100 k-points, 1,296-point k-mesh for the density of states): 10 s on 16 vCPUs (AMD EPYC)."]}}